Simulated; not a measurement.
{"formula": "AgCrO2", "space_group": "R-3m", "property": "magnetic ground state among collinear orders", "method": {"name": "r²SCAN+U (U = 1 eV on Cr)", "program": "dft", "known_error": "On oxides and halides with a U in our tests, it told rightly whether a magnet has a net moment or is an antiferromagnet in 158 of 184, missed measured ordered moments by 0.3 μB on average, and gave an order to 10 of 11 that really have none. Its competing phases and elements may have used one too. Put on one zero, their energies agreed within 0.13 meV per atom in nine of ten, but about one magnetic run in fifty ended in another state."}, "notes": ["The moments are spins alone, and a site's is that within a sphere whose radius is about 0.4 of its atom's shortest bond.", "In our tests on oxides, the gap in r²SCAN with a U missed measured ones by 0.5 eV on average, and was about as often too wide as too narrow."], "caution": "Some of these results are doubtful; see the notes after them.", "structure": {"cell": {"a": 2.996, "c": 18.548}, "sites": [["Ag", "3a", 0, 0, 0], ["Cr", "3b", 0, 0, 0.5], ["O", "6c", 0, 0, 0.1131]], "relaxed_in": "r²SCAN+U (U = 1 eV on Cr)", "starting_structure": "a measured one from the Crystallography Open Database"}, "values": {"magnetic_order": "antiferromagnetic", "kind_of_order_is_decided_in_this_method": true, "net_moment_μB_per_formula_unit": 0.0, "site_moments_μB": {"Cr": [2.47, -2.47]}, "list_of_orders": [{"order": "the ground state's order (spins opposed in none of the Cr–Cr pairs at 3.00 Å, none at 5.19 Å and all at 6.42 Å)", "energy_meV_per_magnetic_atom": -3.6}, {"order": "spins opposed in 1/3 of the Cr–Cr pairs at 3.00 Å, 2/3 at 5.19 Å and 5/6 at 6.42 Å", "energy_meV_per_magnetic_atom": -1.0}, {"order": "parallel spins", "energy_meV_per_magnetic_atom": 0}, {"order": "spins opposed in 2/3 of the Cr–Cr pairs at 3.00 Å, 1/3 at 5.19 Å and 1/3 at 6.42 Å", "energy_meV_per_magnetic_atom": 1.1}]}, "measured": ["The measured magnetic order is antiferromagnetic, in a slightly modulated 120° pattern, by neutron diffraction, on a powder, at low temperature (quoted by Seki et al., arXiv:0801.3757, 2008).", "A real order can be non-collinear, or repeat over a longer distance than any of the few arrangements that are calculated."], "ground_state": {"method": "r²SCAN+U", "program": "dft", "energy_above_hull_meV_per_atom": 0}, "notes_on_the_results": {"notes": ["By their coarse meshes of k-points, the list's energies can be several meV off.", "Spins are parallel out to 5.99 Å, and opposed in all of the Cr–Cr pairs at 6.42 Å and in all at 7.08 Å. The spins form alternating (001) layers, 6.2 Å apart.", "This is the lowest state found from eight collinear starts. The list's distances and energies, per Cr, are from rougher runs with fewer k-points, on the structure relaxed from parallel spins. With the two compared states relaxed and with the full k-points, this state lies 3.6 meV per Cr below parallel spins. The list leaves out further states, from +1.5 up."]}}